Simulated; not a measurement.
{"formula": "NaIn(TeO3)2", "space_group": "Pbca", "property": "relaxed structure and ground state", "method": {"name": "rVV10", "program": "VASP 6.6.1", "in_general": "The crystal is relaxed with density functional theory in VASP, a plane-wave PAW code, using rVV10, a nonlocal van der Waals functional, with spin. DFT starts from a learned potential's guess (PET-MAD or PET-OMat) where that lies near the starting structure, and from the starting structure too where the guess goes far. A few collinear magnetic orders are tried wherever a moment survives, and the relaxation keeps the starting symmetry unless such an order lowers it. All this is at 0 K, for perfectly ordered crystals, without zero-point energy, spin–orbit coupling or a Hubbard U. VASP gives the energies, forces and stresses, and our own optimiser moves the atoms and the cell, with the stress corrected for the finite cutoff."}, "values": {"volume_Å3_per_atom": 15.52, "density_g_per_cm3": 5.23, "formation_energy_eV_per_atom": -1.449, "band_gap_eV": 2.86, "least_direct_gap_eV": 2.86, "magnetic_order": "none"}, "structure": {"cell": {"a": 8.292, "b": 13.848, "c": 10.812}, "sites": [["Na", "8c", 0.1054, 0.1407, 0.2677], ["In", "8c", 0.2078, 0.0145, 0.0032], ["Te", "8c", 0.0348, 0.0838, 0.7197], ["Te", "8c", 0.1515, 0.746, 0.017], ["O", "8c", 0.0012, 0.5129, 0.627], ["O", "8c", 0.0924, 0.733, 0.6838], ["O", "8c", 0.1018, 0.5331, 0.1351], ["O", "8c", 0.1564, 0.1694, 0.0497], ["O", "8c", 0.1868, 0.5618, 0.8303], ["O", "8c", 0.2296, 0.1379, 0.4767]], "relaxed_in": "rVV10", "starting_structure": "a measured one from the Crystallography Open Database", "before_relaxation": {"space_group": "Pbca", "cell": {"a": 8.265, "b": 13.568, "c": 10.673}, "sites": [["Na", "8c", 0.1225, 0.145, 0.2648], ["In", "8c", 0.2052, 0.013, 0.0023], ["Te", "8c", 0.0307, 0.0799, 0.7187], ["Te", "8c", 0.1513, 0.7446, 0.0192], ["O", "8c", 0.0008, 0.5136, 0.6263], ["O", "8c", 0.1062, 0.7336, 0.6857], ["O", "8c", 0.1076, 0.533, 0.1338], ["O", "8c", 0.1596, 0.1678, 0.0417], ["O", "8c", 0.1824, 0.5548, 0.8313], ["O", "8c", 0.2391, 0.139, 0.4761]]}}, "measured": ["Measured at 298 K: a = 8.265 Å, b = 13.568 Å and c = 10.673 Å (Bae et al., Inorganic Chemistry, 2014; COD 4341254). The relaxed volume is 3.7% larger. In the measured cell, the relaxed fractional coordinates put every atom within 0.16 Å of its measured place."], "notes_on_the_results": {"notes": ["Relaxed NaIn(TeO₃)₂: space group Pbca, 80 atoms in the primitive cell, 15.52 Å³ per atom, 5.23 g/cm³", "Neighbours: Na has 8 O at 2.43 to 3.19 Å. In has 6 O at 2.14 to 2.24 Å [InO₆ octahedron, angles 77 to 104°]. Te1 and Te2 have 3 O at 1.89 to 1.95 Å [TeO₃ trigonal pyramid]. O1 has 1 Te at 1.95 Å, 2 In at 2.21 and 2.23 Å and 1 Na at 2.75 Å. O2 has 1 Te at 1.89 Å and 2 Na at 2.45 and 3.19 Å. O3 has 1 Te at 1.94 Å, 1 In at 2.14 Å (Te–O–In 115°) and 2 Na at 2.51 and 3.19 Å. O4 and O6 have 1 Te at 1.93 to 1.95 Å, 1 In at 2.19 to 2.24 Å and 1 Na at 2.43 to 2.48 Å. O5 has 1 Te at 1.94 Å, 1 In at 2.17 Å (Te–O–In 132°) and 1 Na at 2.96 Å. The shortest Na–Te distance is 3.32 Å, Na–In 3.46 Å and In–In 3.47 Å.", "Formation energy: −1.449 eV per atom, from bcc Na (space group Im-3m), fcc In (space group Fm-3m, not its usual form), trigonal Te (space group P3_121) and O₂ molecules.", "Magnetism: no moments survive from a start with parallel spins.", "Band gap (rVV10): 2.86 eV, direct, at Γ."]}, "run_times": {"this_calculation": ["The learned potential PET-MAD, first guess at the structure, which DFT may not use (80 atoms): 17 s on 4 vCPUs (AMD EPYC).", "VASP, rVV10 single point, 2 runs (80 atoms): 17 min (8 k-points, spin-polarised, light settings) and 26 min (24 k-points) on 32 vCPUs (AMD EPYC).", "The learned potential PET-OMat, finite-difference Hessian to precondition DFT's relaxation (80 atoms): 29 s on 4 vCPUs (AMD EPYC).", "VASP, rVV10 relaxation (80 atoms, 8 k-points, 3 steps): 28 min on 32 vCPUs (AMD EPYC).", "VASP, rVV10 single point with band energies (80 atoms, 12 k-points, bands at 57 k-points): 93 min on 32 vCPUs (AMD EPYC).", "Together these used 87 vCPU-hours."]}}